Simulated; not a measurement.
{"formula": "Rb2AgNbS4", "space_group": "Fddd", "property": "point defect", "of": {"defect": "F on S's site"}, "method": {"name": "r²SCAN+rVV10 supercell at one k-point, searched from several starting structures in PBEsol, corrected for its size, and set against HSE06's band edges", "program": "VASP 6.6.1, with our DFT code for the band edges and the permittivity, and pydefect 0.10.1 for the correction"}, "notes": ["Charges from +1 to −1 were calculated, in a supercell of 48 atoms whose images lie 11.1 Å apart. There, at one mean-value k-point, away from Γ, VASP relaxed twelve defect structures with PBEsol, and then, with r²SCAN+rVV10, the best at each charge that the defect held. A relaxation stops, often at its first step in the second functional, once it is predicted to gain under 4 meV more in the first or 8 meV in the second, and that gain is counted. One that runs out of steps may have up to 50 meV left. The size correction (after Kumagai and Oba) uses a static permittivity of 5.6 to 7.9 by axis.", "F₂ is taken as no richer than at 1000 K and 1 bar, and all else is at 0 K.", "The remaining notes are on the crystal's structure and ground state.", "r²SCAN+rVV10 puts Cu's and Ag's filled d levels too high, so such a compound's gap is typically 0.6 to 1.1 eV too narrow, and can close."], "caution": "Some of these results are doubtful; see the notes after them.", "structure": {"origin_choice": 2, "cell": {"a": 5.906, "b": 13.459, "c": 23.266}, "sites": [["Rb", "16g", 0.125, 0.125, 0.4443], ["Ag", "8a", 0.125, 0.125, 0.125], ["Nb", "8b", 0.125, 0.125, 0.625], ["S", "32h", 0.0917, 0.2737, 0.9322]], "relaxed_in": "r²SCAN+rVV10", "starting_structure": "a measured one from the Crystallography Open Database"}, "values": {"host_band_gap_eV": 3.13, "stable_charges": [1, 0, -1], "transition_levels": [{"charges": "+1/0", "above_valence_band_eV": 1.76, "below_conduction_band_eV": 1.37}, {"charges": "0/-1", "above_valence_band_eV": 2.66, "below_conduction_band_eV": 0.47}], "formation_energy_with_fermi_level_at_valence_band_top_eV": {"+1": 0.13, "0": 1.9, "-1": 4.56}, "formation_energy_with_fermi_level_in_mid_gap_eV": 1.7, "growth_for_these_energies": {"favours_the_defect": "most", "chemical_potentials_from_elements_at_0_K_eV": {"F": -3.79, "S": -0.5}, "in_equilibrium_with": ["elemental Ag", "solid Rb₃NbS₄ from the Materials Project", "solid Rb₂NbF₇ (structure by analogy)", "solid RbNb₂S₄ (structure by analogy)"]}, "unpaired_electrons": {"+1": 0, "0": 1, "-1": 0}, "capture_of_a_carrier": {"charge_before": 0, "captures": "hole", "zero_phonon_line_eV": 1.77, "relaxation_energy_eV": 0.61, "mean_phonon_energy_meV": 31, "huang_rhys_factor": 19.9, "classical_barrier_to_nonradiative_capture_eV": 0.55, "emission_peak_if_radiative_eV": 1.16, "emission_width_at_300_K_eV": 0.44}}, "ground_state": {"method": "r²SCAN+rVV10", "program": "our DFT code", "energy_above_hull_meV_per_atom": 0, "magnetic_order": "none"}, "notes_on_the_results": {"notes": ["Aligned by the mean electrostatic potential, HSE06's valence-band top lies 0.38 eV below r²SCAN+rVV10's, and its conduction-band bottom 0.31 eV above r²SCAN+rVV10's, whose gap is 2.45 eV with the supercell's settings. Unless it is said below, a deep level stays put while those edges move, so its depth changes by that edge's shift.", "At a charge of +1, it has 1 Nb at 1.95 Å, where S had 1 Nb at 2.29 Å and 1 Ag at 2.54 Å (of which 1 Ag is now 3.24 Å away), and lies 0.5 Å off the site. At a charge of 0, with one unpaired electron and 71% of the atoms' spin on one Nb, it has 1 Nb at 2.03 Å and 2 Rb at 2.81 Å, where S had 1 Nb at 2.29 Å and 1 Ag at 2.54 Å (of which 1 Ag is now 3.42 Å away), and lies 0.9 Å off the site. At a charge of −1, it has 1 Nb at 2.09 Å and 2 Rb at 2.67 to 2.71 Å, where S had 1 Nb at 2.29 Å and 1 Ag at 2.54 Å (of which 1 Ag is now 3.27 Å away), and lies 1.2 Å off the site.", "At a charge of 0 the defect can capture a hole from the valence-band top, which frees 1.77 eV. The atoms then move, by 5.1 amu^½ Å in mass-weighted distance, and give 0.61 eV to phonons, so the emission peaks at 1.16 eV. Of that relaxation, 0.14 eV is the correction for the cell's size, mostly for the ions' polarisation beyond it. The motion and its forces are only those within the cell. By the forces that set off that motion, the phonons' mean energy is 31 meV, and so the Huang–Rhys factor is 20. That makes the band 0.32 eV wide at half its height in the cold, and 0.44 eV at 300 K. The two states' parabolas cross 0.55 eV up, which is the classical barrier to capture without light. Any error in HSE06's gap passes into these energies. Stiff modes rule the phonons' mean energy, so the Huang–Rhys factor is a lower bound. In our tests in GaN, this method's emission peaks were 0.15 to 0.9 eV too low.", "Only the nearest neighbours are listed, so longer bonds may be left out. HSE06 often makes so wide a gap too narrow, by a few tenths of an eV or, in the widest, by over 2 eV, so levels may lie further from one edge or both than is given, and one just inside the true gap may be missed. The edges' error also passes into the formation energies of charged states, and of those with a shallow or localised carrier."], "on_the_method": {"known_error": "Twenty donors' levels were 0.15 eV from measured ones on average, but the seven deeper than 0.1 eV were 0.4 off and the worst 1.4; formation energies were 0.5 eV off for Schottky and Frenkel pairs, nearly all in halides, and a like calculation of neutral oxygen vacancies was 0.8 eV off."}}, "run_times": {"this_property": ["Our DFT code, r²SCAN single point, 2 runs (16 atoms): 11 s (20 k-points) and 24 s (120 k-points) on 4 vCPUs (AMD EPYC).", "Our DFT code, r²SCAN single point with band energies (16 atoms, 20 k-points, bands at 64 k-points): 11 s on 16 vCPUs (AMD EPYC).", "Our DFT code, r²SCAN single point with band energies (16 atoms, 20 k-points, bands at 20 k-points): 22 s on 4 vCPUs (AMD EPYC).", "Our DFT code, HSE06 single point with band energies (16 atoms, 24 k-points, bands at 2 k-points): 3.4 min on 16 vCPUs (AMD EPYC).", "Our DFT code, r²SCAN single point with band energies (16 atoms, 75 k-points, bands at 4 k-points): 19 s on 4 vCPUs (AMD EPYC).", "Our DFT code, r²SCAN DFPT Γ-point phonons, permittivity and Born charges with their ground state (16 atoms, 40 k-points, further k-points of its own for the field's response): 55 s on 16 vCPUs (AMD EPYC).", "pydefect, finite-size charge corrections, 13 runs: 2 to 3 s each on 4 vCPUs, summing to 34 s.", "Its runs, timed or not, include those on the perfect crystal, and any on an element, but not those behind its hull of competing phases."]}}